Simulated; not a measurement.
{"formula": "Mg2TiSnO6", "space_group": "R3", "property": "piezoelectric response", "method": {"name": "r²SCAN, from the Berry phases and stresses of strained cells, the Born charges and the vibrations at Γ, at 0 K", "program": "dft", "known_error": "In our tests of r²SCAN on three crystals like wurtzite, d₃₃ was 2 to 20% from the measured one, and a soft crystal's coefficients, or those whose electrons' and atoms' parts largely cancel, can be much further off."}, "notes": ["The coefficients are the independent ones of one domain, in Voigt's notation, with x along a and y in the plane of a and b. e is for a held strain, and d for a free crystal. Both change sign in the inverted crystal.", "The values leave out spin–orbit coupling.", "The remaining notes are on the crystal's structure and ground state.", "In a wide-gap oxide of Ti, V, Nb, Ta, Mo or W, the gap in r²SCAN is typically 0 to 15% below the measured edge of absorption, by our tests."], "caution": "Some of these results are doubtful; see the notes after them.", "structure": {"cell": {"a": 5.155, "c": 13.848}, "sites": [["Mg", "3a", 0, 0, 0], ["Mg", "3a", 0, 0, 0.4967], ["Ti", "3a", 0, 0, 0.209], ["Sn", "3a", 0, 0, 0.7086], ["O", "9b", 0.0378, 0.3447, 0.2716], ["O", "9b", 0.042, 0.6754, 0.7741]], "relaxed_in": "r²SCAN", "starting_structure": "a calculated one from the Alexandria database"}, "values": {"largest_longitudinal_e_C_per_m2": 1.17, "largest_longitudinal_d_pC_per_N": 5.7, "largest_shear_d_pC_per_N": 11.4, "size_of_hydrostatic_d_pC_per_N": 1.4, "largest_longitudinal_g_mV_m_per_N": 36.3, "largest_thickness_coupling_k2_percent": 2.8, "largest_shear_thickness_coupling_k2_percent": 7.7, "largest_clamped_film_e31f_C_per_m2": 1.01, "largest_harvesting_figure_GPa": 6.7, "e_C_per_m2": {"e11": -0.33, "e14": 0.02, "e15": 0.9, "e22": 0.53, "e31": 0.04, "e33": 0.6}, "d_pC_per_N": {"d11": -1.4, "d14": 0.7, "d15": 9.2, "d22": 3.0, "d31": -0.5, "d33": 2.3}, "elastic_constants_GPa": {"C11": 328, "C12": 128, "C13": 109, "C33": 304, "C44": 100, "C14": 7.6, "C15": -5.8}}, "ground_state": {"method": "r²SCAN", "program": "dft", "energy_above_hull_meV_per_atom": 30, "magnetic_order": "none"}, "notes_on_the_results": {"notes": ["The longitudinal e is largest in size along (x, y, z) = (0.16, 0.84, 0.52), at +1.17 C/m². Of that, +0.03 comes from the electrons with the atoms held, and +1.14 from the atoms' shifts.", "A plate's most nearly longitudinal thickness vibration has a coupling k² of up to 2.8%, with the plate's normal along (x, y, z) = (0.13, 0.84, 0.52). Along it, the static permittivity with the cell held is 16.9, and the stiffness against stretching is 313 GPa. A shear thickness vibration's k² is up to 7.7%, with the normal along (x, y, z) = (0.71, 0.71, 0.04). Its motion is along (x, y, z) = (−0.40, 0.31, 0.86), with an e of 1.08 C/m² in size and a stiffness at zero field of 98.0 GPa. The static permittivity along that normal is 16.2.", "In a film that its substrate holds in the plane, the transverse coefficient e₃₁,f, which is the charge on its faces for a stretch in the plane, is up to 1.01 C/m² in size, with the film's normal along (x, y, z) = (0.15, 0.93, 0.33). With that normal, e₃₁,f is −1.01 C/m² for a stretch along (x, y, z) = (0.98, −0.18, 0.08), against −0.66 for one across that. Of the −1.01, −0.03 comes from the electrons with the atoms held, and −0.98 from the atoms' shifts, to which the vibration at 242 cm⁻¹ (42% Sn, 34% O and 18% Ti, by kinetic energy) gives −0.62. The harvesting figure e₃₁,f²/ε is up to 6.7 GPa, with the normal along (x, y, z) = (0.15, 0.94, 0.32), where the film's relative permittivity is 17.2.", "In size, the largest longitudinal d is 5.7 pC/N, along (x, y, z) = (0.13, 0.87, 0.48). The largest voltage coefficient g of a plate with electrodes on its faces, which is d over the free crystal's permittivity, both along its normal, is 36.3 mV m/N, along (x, y, z) = (0.13, 0.87, 0.47). The largest shear coefficient of any cut is 11.4 pC/N in size, with the field along (x, y, z) = (0.62, 0.78, 0.00), and the shear in a plane that contains the field. The hydrostatic coefficient, which is the polarisation that an equal pressure on all sides gives, is 1.4 pC/N in size. For a field along the polar axis, in whichever sense gives the larger result, the least of the three principal strain coefficients is −0.5 pC/N. That is no further from zero than its error of 0.8 pC/N, so its sign isn't settled."]}, "run_times": {"this_property": ["r²SCAN DFPT Γ-point phonons, permittivity and Born charges with their ground state (10 atoms, 98 k-points, further k-points of its own for the field's response): 14 s on 16 vCPUs (AMD EPYC).", "r²SCAN single point with Berry-phase polarisation, 5 runs (10 atoms, 5×5×5 k-mesh): 7 to 20 s each on 4 vCPUs, summing to 65 s.", "Together these used 8.1 vCPU-minutes."]}}